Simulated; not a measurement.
{"title": "Co-reactant's ligand exchange, on α-cristobalite SiO₂(101) with 4.9 single silanols per nm²: first Co(acac)₃ binds at O–H and loses acac as Hacac; and in this step H₂O replaces the grafted group's acac with OH, releasing Hacac", "sort": "co-reactant's ligand exchange", "process": "Steps of this sort occur in a co-reactant's half-cycle of atomic layer deposition. These molecules and this surface are one of many combinations that were calculated for comparison, and need not be a working process.", "equation": "O–Co(acac)₂* + H₂O → O–Co(OH)(acac)* + Hacac", "notation": "A star marks what is bound to the surface. The atoms before a grafted atom count the surface's hydrogens that its ligands have taken, and it may be bonded to more. acac is acetylacetonato.", "surface": "α-cristobalite SiO₂(101) with 4.9 single silanols per nm², carrying the product of O–H* + Co(acac)₃ → O–Co(acac)₂* + Hacac. Its Co atom is bonded to one O and one OH of the face's own", "molecules": ["Co(acac)₃, tris(acetylacetonato)cobalt", "H₂O, water", "Hacac, acetylacetone (enol)"], "series": [{"series": "on α-cristobalite SiO₂(101) with 4.9 single silanols per nm²: first M(acac)₃ binds at O–H and loses acac as Hacac; and in this step H₂O replaces the grafted group's acac with OH, releasing Hacac", "what_changes": "the central atom M", "here": "Co"}, {"series": "on α-cristobalite SiO₂(101) with 4.9 single silanols per nm²: first a precursor of Co binds at O–H and loses acac as Hacac; and in this step H₂O replaces the grafted group's acac with OH, releasing Hacac", "what_changes": "the rest of the precursor", "here": "Co(acac)₃"}], "method": {"slab": "The slab was cut from the bulk crystal, with two sheets of tetrahedra. Its lowest layers are held at the bulk's places, and their cut bonds are capped with H. Its top was annealed with the learned potential PET-MAD-S 1.6, and r²SCAN+rVV10 then chose among several forms. The cell has r²SCAN+rVV10's own lattice constants. For this record DFT relaxed all but the 40 held atoms of the slab's 140 (CoSi₃₂C₁₀H₂₉O₆₈), in a periodic cell of 12.86 by 12.86 Å at 99° (1.63 nm²) that is 27.5 Å high.", "dft": "Plane-wave PAW DFT in our DFT code, with a cutoff of 540 eV (around which the plane waves fade out), the Γ point alone, Gaussian smearing of 0.01 eV and a dipole correction. Each gas is one molecule in a box, at the same cutoff. Structures were converged on r²SCAN+rVV10's own forces, to 0.03 eV/Å unless a doubt says otherwise, by our optimiser, in which a learned potential only chooses the next point. Each energy is then a single point with a search for lower electronic states, magnetic ones included. The values in HSE06-D3(BJ), rev-vdW-DF2 and RPBE are such single points on r²SCAN+rVV10's structures, and not those methods' own minima or saddles. RPBE has no dispersion term, so can put a state that dispersion binds, as it does a large adsorbed molecule, far too high.", "search": "Paths were searched with the potential PET-MAD (PET-MAD-S 1.6, learned from r²SCAN without spin), with D3(BJ) added. From 12 choices of reacting atoms it relaxed 224 poses with the bonds half made, tried to climb from 32 of them to saddles, and drove the bonds from 20 other starts, and found 10 paths, repeats included. The choices were of these sorts: at the grafted Co, with the molecule's hydrogen going straight to the acac; at the grafted Co, with the molecule's proton passed on by an OH bonded to one Si; at the grafted Co, with the molecule's proton passed on by an OH bonded to one Co and one Si. A second learned potential made 192 further searches for saddles and relaxed 200 poses of the adsorbed gas. The path that is given began as the second potential's proposal. 5 of the lowest paths were then tried in DFT. The record gives one that runs downhill from the gas if there is one, and otherwise the lowest, preferring those without side reactions. Each saddle has a negative curvature in DFT, and was followed down on both sides. A lower path, or another reaction altogether, may exist. Any barrier between the gas and the path's start wasn't searched for in DFT.", "zero_point_terms": "They are harmonic, from the vibrations of 14 atoms at and around the reacting bonds, with all the others held. Each is for r²SCAN+rVV10's own states, and needn't suit a method whose value is between others. None is given for a value whose free molecule isn't wholly among those atoms.", "warnings": "The optimiser's points go through the program's interface for dynamics, which can warn of a trajectory's energy whenever the search jumps to an unrelated structure. A real change of electronic state at a given structure shows against its single point, and is then listed as a doubt."}, "known_errors": ["This sort of step missed our check against measurements. Against 4 measured apparent activation energies, of silanes with silica's OH and of water with Al–CH₃, with zero-point terms added, r²SCAN+rVV10 was off by 0.27 eV on average (31% of their mean size), and too low in 2. On the same structures the error was 0.26 eV (30%) in HSE06-D3(BJ), 0.28 eV (33%) in rev-vdW-DF2, 0.48 eV (56%) in RPBE. Of 5 differences over 0.3 eV between those cases, r²SCAN+rVV10 had the right sign in 3, and was off by 0.45 eV (55%) on average. One reference was measured in supercritical CO₂, and one is our slope through two measured rates. No barrier of a metal precursor, or on a nitride, was checked. As a rough test of energies, one molecule's ligand exchanges in r²SCAN+rVV10 released this share of a whole cycle's measured heat, which includes the film's condensation: 72% for Al₂O₃.", "In 97 random steps of this kind, searched with one potential, a second search with twice the tries found a path more than 0.1 eV lower, or one with no barrier, in 16, where barriers averaged 0.9 eV. Three slower ones hadn't ended, and neither search can find a mechanism that wasn't among its routes.", "On our structures, mostly of non-metals, VASP's single points repeated 133 of r²SCAN+rVV10's barriers to 0.008 eV on average (1% of their mean size), and 159 reaction energies to 0.012 eV (1%). A finer k-mesh moved such values by under 0.01 eV on average (under 1%), and by 0.17 eV at most.", "Energies are electronic ones, extrapolated to no smearing, with no zero-point, thermal or entropy terms and no spin–orbit coupling. They hold for this slab and coverage, and the slab's size wasn't varied for this case."], "doubts": ["Some of these results are doubtful; see the notes after them."], "reacting_bonds": {"site_and_mechanism": "at the grafted Co, with the molecule's proton passed on by an OH bonded to one Co and one Si", "bonds_to_form": ["Co112–O141", "H142–O104", "H108–O133"], "bonds_to_break": ["O141–H142", "O104–H108"], "bonds_free_to_break_or_stay": ["Co112–O129", "Co112–O133"]}, "outcome": "One saddle was found on the path. The path's largest rise is from the path's start to the products apart.", "values": [{"quantity": "barrier", "definition": "The energy of the saddle less that of the path's start.", "eV": {"r²SCAN+rVV10": 1.0, "HSE06-D3(BJ)": 1.04, "rev-vdW-DF2": 0.96, "RPBE": 1.15}, "agreement": "The slab's 3 methods with dispersion span 0.08 eV, or 8% of r²SCAN+rVV10's value.", "zero_point_term_to_add_eV": {"r²SCAN+rVV10": -0.06}}, {"quantity": "saddle's energy from the gas", "definition": "The energy of the saddle less that of the reactants apart. It's negative where the saddle lies below the gas's level.", "eV": {"r²SCAN+rVV10": 0.09, "HSE06-D3(BJ)": 0.19, "rev-vdW-DF2": 0.14, "RPBE": 0.61}, "agreement": "The slab's 3 methods with dispersion agree on the sign, and span 0.10 eV. RPBE, without dispersion, has the same sign as r²SCAN+rVV10.", "zero_point_term_to_add_eV": {"r²SCAN+rVV10": 0.09}}, {"quantity": "reverse barrier", "definition": "The energy of the saddle less that of the path's end.", "eV": {"r²SCAN+rVV10": 0.02, "HSE06-D3(BJ)": 0.04, "rev-vdW-DF2": 0.02, "RPBE": 0.01}, "agreement": "The slab's 3 methods with dispersion span 0.02 eV.", "zero_point_term_to_add_eV": {"r²SCAN+rVV10": -0.01}}, {"quantity": "largest rise", "definition": "Each method's own largest rise from one state to a later one, between the reactants and the products, among the states that it calculated. In r²SCAN+rVV10 it's from the path's start to the products apart.", "eV": {"r²SCAN+rVV10": 2.78, "HSE06-D3(BJ)": 2.24, "rev-vdW-DF2": 2.58, "RPBE": 1.47}, "agreement": "The slab's 3 methods with dispersion span 0.54 eV, or 19% of r²SCAN+rVV10's value."}, {"quantity": "adsorption energy", "definition": "The energy of the path's start less that of the reactants apart. It's negative where the gas binds. The value includes a change of the surface's own, in which O104–Co112 parted. Only places near the reacting sites were searched.", "eV": {"r²SCAN+rVV10": -0.91, "HSE06-D3(BJ)": -0.85, "rev-vdW-DF2": -0.82, "RPBE": -0.54}, "agreement": "The slab's 3 methods with dispersion agree on the sign, and span 0.09 eV, or 10% of r²SCAN+rVV10's value. RPBE, without dispersion, has the same sign as r²SCAN+rVV10.", "zero_point_term_to_add_eV": {"r²SCAN+rVV10": 0.15}}, {"quantity": "reaction energy", "definition": "The energy of the products apart less that of the reactants apart. It's negative where the step releases energy. The surface after was relaxed from this path's end, and may not be in its lowest form.", "eV": {"r²SCAN+rVV10": 1.87, "HSE06-D3(BJ)": 1.39, "rev-vdW-DF2": 1.76, "RPBE": 0.93}, "agreement": "The slab's 3 methods with dispersion agree on the sign, and span 0.48 eV, or 26% of r²SCAN+rVV10's value. RPBE, without dispersion, has the same sign as r²SCAN+rVV10."}, {"quantity": "reaction energy to the lowest product found", "definition": "The same equation's energy, to the lowest product of a separate search over sites and conformers, which a learned potential proposed and DFT relaxed. No path to that product was calculated. This case's series take this value. Its route or site, before it relaxed: at the grafted Co, with the molecule's proton passed on by an OH bonded to one Si. In it O97 is bonded to H142 and Si73; Co112 is bonded to O141, O119, O115, O98 and O104; O141 is bonded to H143 and Co112; H142 is bonded to O97. Its total moment in r²SCAN+rVV10 is 0.0 μB, unlike that of the surface after the step.", "eV": {"r²SCAN+rVV10": 1.38, "HSE06-D3(BJ)": 1.17, "rev-vdW-DF2": 1.38, "RPBE": 0.54}, "agreement": "The slab's 3 methods with dispersion agree on the sign, and span 0.21 eV, or 15% of r²SCAN+rVV10's value. RPBE, without dispersion, has the same sign as r²SCAN+rVV10."}, {"quantity": "reaction energy before anything leaves", "definition": "The energy of the path's end less that of the reactants apart.", "eV": {"r²SCAN+rVV10": 0.07, "HSE06-D3(BJ)": 0.15, "rev-vdW-DF2": 0.12, "RPBE": 0.61}, "agreement": "The slab's 3 methods with dispersion agree on the sign, and span 0.08 eV. RPBE, without dispersion, has the same sign as r²SCAN+rVV10.", "zero_point_term_to_add_eV": {"r²SCAN+rVV10": 0.1}}, {"quantity": "desorption energy of what leaves", "definition": "The energy of the products apart less that of the path's end. It includes the surface's relaxation afterwards, and no barrier to it was searched for.", "eV": {"r²SCAN+rVV10": 1.8, "HSE06-D3(BJ)": 1.24, "rev-vdW-DF2": 1.64, "RPBE": 0.32}, "agreement": "The slab's 3 methods with dispersion agree on the sign, and span 0.56 eV, or 31% of r²SCAN+rVV10's value. RPBE, without dispersion, has the same sign as r²SCAN+rVV10."}], "notes": ["Where two minima follow each other on the path, the saddle between them wasn't located. They can differ in conformation or in bonding.", "No rate is given, since the barrier or the vibrations that were calculated don't support one.", "rev-vdW-DF2's values are less sure, since the program warned of the surface after the step (changed spin).", "In rev-vdW-DF2 the atoms' moments differ much from r²SCAN+rVV10's in the surface after the step.", "RPBE's values are less sure, since the program warned of the surface after the step (changed spin).", "In RPBE the atoms' moments differ much from r²SCAN+rVV10's in the surface after the step."], "states": {"about": "All of these are r²SCAN+rVV10's, unless a key names another method. An atom's number is its place in the cell, and a bonded neighbour is any atom within about 1.3 times the sum of the covalent radii, which at a saddle can be a mere contact. Energies count from the surface before the step, with any arriving gas far away. An imaginary wavenumber is from DFT's curvature along a direction that the optimiser's model gave, so its size is a lower limit. Stiff vibrations are the harmonic ones above 1300 cm⁻¹, of the atoms around the reacting bonds alone. Atoms' moments are Hirshfeld's. A slab's gap and edges are those of the whole thin slab at its k-points, surface states and underside included, so they aren't the material's own. Where a molecule has no bound empty level, its LUMO is a state of its box. The dipole is the whole cell's, and is positive where its positive end is on top.", "in_order": [{"state": "the surface before the step", "is": "a minimum", "lengths_Å": {"H108–O133": 3.52, "O104–H108": 0.97, "Co112–O129": 1.87, "Co112–O133": 1.89}, "stiff_vibrations_per_cm": [1412, 1539, 3699], "bonded_neighbours_Å": {"O104": "H108 0.97, Si81 1.67, Co112 2.06", "H108": "O104 0.97", "Co112": "O115 1.83, O129 1.87, O98 1.88, O133 1.89, O119 1.89, O104 2.06", "O129": "C128 1.27, Co112 1.87", "O133": "C131 1.28, Co112 1.89"}, "bader_charges_e": {"O104": -1.4, "H108": 0.63, "Co112": 1.58, "O129": -1.15, "O133": -1.15}, "gap_eV": {"r²SCAN+rVV10": 2.41, "HSE06-D3(BJ)": 4.03}, "band_edges_from_the_vacuum_eV": {"r²SCAN+rVV10": {"highest_filled": -5.43, "lowest_empty": -3.02}, "HSE06-D3(BJ)": {"highest_filled": -6.33, "lowest_empty": -2.3}}, "dipole_e_Å": 0.8}, {"state": "the arriving gas", "is": "a molecule of H₂O", "lengths_Å": {"O141–H142": 0.96}, "stiff_vibrations_per_cm": [1642, 3811, 3913], "bonded_neighbours_Å": {"O141": "H142 0.96, H143 0.96", "H142": "O141 0.96"}, "bader_charges_e": {"O141": -1.13, "H142": 0.57}, "homo_lumo_gap_eV": {"r²SCAN+rVV10": 7.22, "HSE06-D3(BJ)": 7.97}}, {"state": "the path's start", "is": "a minimum", "energy_eV": -0.91, "lengths_Å": {"Co112–O141": 1.97, "H142–O104": 1.75, "H108–O133": 1.7, "O141–H142": 0.99, "O104–H108": 0.98, "Co112–O129": 1.88, "Co112–O133": 1.9}, "stiff_vibrations_per_cm": [1408, 1546, 1671, 3296, 3387, 3630], "bonded_neighbours_Å": {"O104": "H108 0.98, Si81 1.63", "H108": "O104 0.98", "Co112": "O119 1.85, O115 1.85, O98 1.87, O129 1.88, O133 1.90, O141 1.97", "O129": "C128 1.27, Co112 1.88", "O133": "C131 1.29, Co112 1.90", "O141": "H143 0.97, H142 0.99, Co112 1.97", "H142": "O141 0.99"}, "bader_charges_e": {"O104": -1.47, "H108": 0.64, "Co112": 1.56, "O129": -1.14, "O133": -1.18, "O141": -1.16, "H142": 0.64, "sum over the atoms from the gas": 0.1}, "gap_eV": {"r²SCAN+rVV10": 2.56, "HSE06-D3(BJ)": 4.09}, "dipole_e_Å": 0.86, "other_bonds_since_the_reactants": "O104–Co112 parted"}, {"state": "intermediate 1", "is": "a minimum", "energy_eV": -0.89, "lengths_Å": {"Co112–O141": 2.0, "H142–O104": 1.69, "H108–O133": 1.67, "O141–H142": 0.99, "O104–H108": 0.99, "Co112–O129": 1.88, "Co112–O133": 1.9}, "other_bonds_since_the_reactants": "O104–Co112 parted"}, {"state": "the saddle", "is": "a saddle", "energy_eV": 0.09, "lengths_Å": {"Co112–O141": 1.91, "H142–O104": 1.04, "H108–O133": 0.98, "O141–H142": 1.47, "O104–H108": 2.05, "Co112–O129": 1.89, "Co112–O133": 1.95}, "angles_deg": {"H142–O141–Co112": 108, "O129–Co112–O141": 90, "O133–Co112–O141": 90, "O141–H142–O104": 173, "H108–O104–H142": 78, "O104–H108–O133": 116, "Co112–O133–H108": 111}, "imaginary_wavenumber_per_cm": 123, "stiff_vibrations_per_cm": [1315, 1326, 1447, 1578, 2314, 3452, 3690], "bonded_neighbours_Å": {"O104": "H142 1.04, Si81 1.60", "H108": "O133 0.98", "Co112": "O119 1.83, O98 1.86, O115 1.88, O129 1.89, O141 1.91, O133 1.95", "O129": "C128 1.25, Co112 1.89", "O133": "H108 0.98, C131 1.34, Co112 1.95", "O141": "H143 0.97, Co112 1.91", "H142": "O104 1.04"}, "bader_charges_e": {"O104": -1.53, "H108": 0.66, "Co112": 1.56, "O129": -1.13, "O133": -1.18, "O141": -1.16, "H142": 0.65}, "gap_eV": {"r²SCAN+rVV10": 2.27, "HSE06-D3(BJ)": 3.35}, "dipole_e_Å": 1.04, "other_bonds_since_the_reactants": "O104–Co112 parted"}, {"state": "intermediate 2", "is": "a minimum", "energy_eV": 0.04, "lengths_Å": {"Co112–O141": 1.9, "H142–O104": 1.03, "H108–O133": 0.99, "O141–H142": 1.48, "O104–H108": 2.43, "Co112–O129": 1.89, "Co112–O133": 1.95}, "other_bonds_since_the_reactants": "O104–Co112 parted"}, {"state": "the path's end", "is": "a minimum", "energy_eV": 0.07, "lengths_Å": {"Co112–O141": 1.89, "H142–O104": 1.03, "H108–O133": 1.0, "O141–H142": 1.47, "O104–H108": 3.36, "Co112–O129": 1.89, "Co112–O133": 1.97}, "stiff_vibrations_per_cm": [1353, 1518, 1578, 2481, 3051, 3724], "bonded_neighbours_Å": {"O104": "H142 1.03, Si81 1.59", "H108": "O133 1.00", "Co112": "O119 1.83, O98 1.88, O115 1.89, O129 1.89, O141 1.89, O133 1.97", "O129": "C128 1.25, Co112 1.89", "O133": "H108 1.00, C131 1.33, Co112 1.97", "O141": "H143 0.97, Co112 1.89", "H142": "O104 1.03"}, "bader_charges_e": {"O104": -1.53, "H108": 0.67, "Co112": 1.56, "O129": -1.13, "O133": -1.2, "O141": -1.15, "H142": 0.66}, "gap_eV": {"r²SCAN+rVV10": 2.35, "HSE06-D3(BJ)": 3.6}, "dipole_e_Å": 0.94, "other_bonds_since_the_reactants": "O104–Co112 parted"}, {"state": "the surface after the step", "is": "a minimum", "lengths_Å": {"Co112–O141": 1.82, "H142–O104": 0.99, "O141–H142": 1.69}, "stiff_vibrations_per_cm": [3295, 3630], "bonded_neighbours_Å": {"O104": "H142 0.99, Si81 1.61", "Co112": "O98 1.80, O119 1.81, O141 1.82, O115 1.84", "O141": "H143 0.97, Co112 1.82", "H142": "O104 0.99"}, "bader_charges_e": {"O104": -1.49, "Co112": 1.65, "O141": -1.17, "H142": 0.64}, "moments_muB": {"cell": 4.0, "Co112": 2.99, "O98": 0.24, "O141": 0.23, "O119": 0.23}, "gap_eV": {"r²SCAN+rVV10": 1.11, "HSE06-D3(BJ)": 2.93}, "band_edges_from_the_vacuum_eV": {"r²SCAN+rVV10": {"highest_filled": -6.23, "lowest_empty": -5.12}, "HSE06-D3(BJ)": {"highest_filled": -7.26, "lowest_empty": -4.33}}, "dipole_e_Å": 0.44, "other_bonds_since_the_reactants": "O104–Co112 parted"}, {"state": "the leaving gas", "is": "a molecule of C₅H₈O₂", "lengths_Å": {"H108–O133": 1.03}, "stiff_vibrations_per_cm": [1336, 1555, 1634, 2608], "bonded_neighbours_Å": {"H108": "O133 1.03", "O129": "C128 1.25", "O133": "H108 1.03, C131 1.31"}, "bader_charges_e": {"H108": 0.64, "O129": -1.2, "O133": -1.2}, "homo_lumo_gap_eV": {"r²SCAN+rVV10": 4.08, "HSE06-D3(BJ)": 4.96}}]}, "structures": {"about": "Positions in Å of the reacting groups and the atoms that hold them, with the vacuum along +z. The slab is periodic in its plane, so two bonded atoms may be printed a cell apart. The minima and saddles are r²SCAN+rVV10's.", "the path's start": "Si81 5.10 12.31 12.79; O98 1.41 11.48 13.74; O104 4.82 11.74 14.29; H108 4.10 12.23 14.75; Co112 1.57 11.02 15.55; O115 0.18 12.16 15.98; O119 0.58 9.47 15.31; C127 1.87 10.86 19.67; C128 2.06 11.37 18.27; O129 1.70 10.56 17.36; C130 2.60 12.65 18.06; C131 2.94 13.14 16.80; C132 3.64 14.46 16.65; O133 2.71 12.53 15.70; H134 2.27 11.55 20.41; H135 2.36 9.89 19.77; H136 0.81 10.71 19.85; H137 2.84 13.25 18.92; H138 3.82 14.94 17.60; H139 3.03 15.10 16.01; H140 4.59 14.31 16.13; O141 3.09 9.84 15.13; H142 3.86 10.35 14.77; H143 2.78 9.33 14.36", "the saddle": "Si81 5.11 12.29 12.76; O98 1.34 11.50 13.74; O104 5.01 11.68 14.24; H108 3.30 12.76 14.59; Co112 1.78 11.00 15.48; O115 0.43 12.16 16.10; O119 0.79 9.47 15.40; C127 3.01 10.85 19.45; C128 2.87 11.36 18.05; O129 2.22 10.63 17.27; C130 3.50 12.60 17.71; C131 3.58 13.15 16.47; C132 4.38 14.34 16.10; O133 2.87 12.62 15.46; H134 3.54 11.55 20.10; H135 3.55 9.90 19.42; H136 2.02 10.65 19.86; H137 4.04 13.11 18.50; H138 4.84 14.79 16.97; H139 3.75 15.07 15.59; H140 5.16 14.04 15.40; O141 3.28 9.99 14.88; H142 4.33 10.93 14.45; H143 2.90 9.56 14.10", "the path's end": "Si81 5.08 12.29 12.81; O98 1.19 11.59 13.71; O104 5.04 11.67 14.27; H108 2.35 13.56 14.93; Co112 1.63 11.15 15.48; O115 0.22 12.25 16.08; O119 0.70 9.58 15.40; C127 3.45 10.58 19.17; C128 3.09 11.24 17.87; O129 2.10 10.76 17.27; C130 3.89 12.35 17.46; C131 3.65 13.14 16.37; C132 4.41 14.37 16.03; O133 2.68 12.82 15.53; H134 3.73 11.31 19.93; H135 4.32 9.94 18.99; H136 2.63 9.96 19.51; H137 4.71 12.63 18.09; H138 5.06 14.67 16.85; H139 3.72 15.19 15.79; H140 5.01 14.18 15.14; O141 3.16 10.17 14.95; H142 4.26 11.05 14.52; H143 2.82 9.63 14.23"}, "notes_on_the_results": {"doubts": ["Another proposed path, which might be lower, came to nothing in DFT. The path has a hump, at which no saddle was found.", "The total spin changes between the path's end and the products apart. The crossing between the spin states wasn't calculated, and may lie higher or slow the step.", "The single point of the surface before the step has a force of 0.16 eV/Å, where the run that made its structure had 0.01.", "The single point of the surface after the step has a force of 1.68 eV/Å, where the run that made its structure had 0.01."]}, "run_times": ["search for the lowest product with the learned potential PET-MAD and D3(BJ), 2 runs (143 to 155 atoms): 427 to 810 s each on 16 vCPUs (Intel Xeon).", "first guesses at the step's saddles with the learned potential PET-MAD and D3(BJ), 2 runs (143 to 155 atoms): 764 to 836 s each on 16 vCPUs (AMD EPYC).", "relaxations with a learned potential, and not DFT, 3 runs (128 to 143 atoms): 18 to 106 s each on one shared H100.", "checks of the proposed structures with the learned potential PET-MAD and D3(BJ), 3 runs (143 to 155 atoms): 172 to 679 s each on 8 vCPUs (AMD EPYC).", "r²SCAN+rVV10 relaxation in our DFT code, with the learned potential PET-MAD choosing the steps, 26 runs (112 to 143 atoms): 32 to 1,700 s each on 16 vCPUs (AMD EPYC, Intel Xeon).", "r²SCAN+rVV10 single point in our DFT code, with a search for lower electronic states, 28 runs (112 to 143 atoms): 43 to 1,499 s each on 16 vCPUs (AMD EPYC, AMD EPYC 9755, Intel Xeon, Intel Xeon 6975P-C, Intel Xeon Platinum 8259CL, Intel Xeon Platinum 8488C).", "r²SCAN+rVV10 relaxation of a molecule in our DFT code, with the learned potential PET-MAD choosing the steps (43 atoms): 285 s on 16 vCPUs (Intel Xeon).", "r²SCAN+rVV10 single point of a molecule in our DFT code, with a search for lower electronic states (43 atoms): 278 s on 16 vCPUs (Intel Xeon 6975P-C).", "search for the step's paths with the learned potential PET-MAD and D3(BJ) (143 atoms): 7,966 s on 16 vCPUs (Intel Xeon).", "searches for saddles and their ends with a learned potential, and not DFT, 3 runs (143 atoms): 21 to 372 s each on one shared H100.", "turning groups about their bonds, with no energies: 3 s on 4 vCPUs (AMD EPYC).", "r²SCAN+rVV10 relaxation of a molecule in our DFT code, with the learned potential PET-MAD choosing the steps, 3 runs (3 to 15 atoms): 12 to 80 s each on 8 vCPUs (AMD EPYC, Intel Xeon).", "r²SCAN+rVV10 single point of a molecule in our DFT code, with a search for lower electronic states, 3 runs (3 to 15 atoms): 15 to 74 s each on 8 vCPUs (AMD EPYC, AMD EPYC 9755, Intel Xeon).", "r²SCAN+rVV10 search for saddles and their ends in our DFT code, with the learned potential PET-MAD choosing the steps (143 atoms): 12,014 s on 16 vCPUs (Intel Xeon).", "rev-vdW-DF2 single point in our DFT code, with a search for lower electronic states, 2 runs (128 to 140 atoms): 129 to 351 s each on 16 vCPUs (Intel Xeon).", "RPBE single point in our DFT code, with a search for lower electronic states, 2 runs (128 to 140 atoms): 55 to 220 s each on 16 vCPUs (AMD EPYC).", "HSE06-D3(BJ) single point in our DFT code, with a search for lower electronic states, 2 runs (128 to 140 atoms): 39 to 50 s each on one H100.", "ωB97M-V single point in our DFT code, with a search for lower electronic states (128 atoms): 76 s on one H100.", "rev-vdW-DF2 single point of a molecule in our DFT code, with a search for lower electronic states, 2 runs (3 to 15 atoms): 11 to 44 s each on 8 vCPUs (AMD EPYC).", "RPBE single point of a molecule in our DFT code, with a search for lower electronic states, 2 runs (3 to 15 atoms): 6 to 28 s each on 8 vCPUs (AMD EPYC).", "HSE06-D3(BJ) single point of a molecule in our DFT code, with a search for lower electronic states, 2 runs (3 to 15 atoms): 12 to 60 s each on 8 vCPUs (AMD EPYC).", "rev-vdW-DF2 single points on 4 structures in our DFT code, with a search for lower electronic states (143 atoms): 718 s on 16 vCPUs (Intel Xeon).", "RPBE single points on 4 structures in our DFT code, with a search for lower electronic states (143 atoms): 390 s on 16 vCPUs (Intel Xeon).", "HSE06-D3(BJ) single points on 4 structures in our DFT code, with a search for lower electronic states (143 atoms): 168 s on one H100.", "r²SCAN+rVV10 force constants by finite differences in our DFT code, 5 runs (128 to 143 atoms): 873 to 1,965 s each on 16 vCPUs (AMD EPYC, Intel Xeon).", "r²SCAN+rVV10 force constants by finite differences in our DFT code, 2 runs (3 to 15 atoms): 35 to 187 s each on 8 vCPUs (AMD EPYC)."]}